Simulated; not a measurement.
{"formula": "LuNi2O4", "space_group": "Fd-3m", "property": "magnetic ground state among collinear orders", "method": {"name": "r²SCAN+U (U = 2.4 eV on Ni)", "program": "dft", "known_error": "On oxides and halides with a U in our tests, it told rightly whether a magnet has a net moment or is an antiferromagnet in 158 of 184, missed measured ordered moments by 0.3 μB on average, and gave an order to 10 of 11 that really have none. Its competing phases and elements may have used any of our builds. Put on one zero, their energies agreed within 0.13 meV per atom in nine of ten, but about one magnetic run in fifty ended in another state."}, "notes": ["The moments are spins alone, and a site's is that within a sphere whose radius is about 0.4 of its atom's shortest bond.", "The polarisation is averaged over about 0.1 eV."], "caution": "Some of these results are doubtful; see the notes after them.", "values": {"magnetic_order": "ferromagnetic", "kind_of_order_is_decided_in_this_method": true, "net_moment_μB_per_formula_unit": 3.0, "magnetisation_T": 0.44, "site_moments_μB": {"Ni": 1.49, "O": -0.03}, "spin_polarisation_at_fermi_level_percent": 100, "whole_band_gap_of_the_insulating_spin_eV": 4.09, "list_of_orders": [{"order": "parallel spins", "energy_meV_per_magnetic_atom": 0}, {"order": "spins opposed in 1/4 of the Ni–Ni pairs at 3.04 Å and half at 5.27 Å", "energy_meV_per_magnetic_atom": 33}, {"order": "spins opposed in 2/3 of the Ni–Ni pairs at 3.04 Å and 2/3 at 5.27 Å", "energy_meV_per_magnetic_atom": 45}, {"order": "spins opposed in 1/3 of the Ni–Ni pairs at 3.04 Å and 2/3 at 5.27 Å", "energy_meV_per_magnetic_atom": 47}]}, "structure": {"origin_choice": 2, "cell": {"a": 8.598}, "sites": [["Lu", "8a", 0.125, 0.125, 0.125], ["Ni", "16d", 0.5, 0.5, 0.5], ["O", "32e", 0.2644, 0.2644, 0.2644]], "relaxed_in": "r²SCAN+U (U = 2.4 eV on Ni)", "starting_structure": "a calculated one from the Open Quantum Materials Database"}, "ground_state": {"method": "r²SCAN+U", "program": "dft", "energy_above_hull_meV_per_atom": 154}, "notes_on_the_results": {"notes": ["By their coarse meshes of k-points, the list's energies can be several meV off.", "In a separate calculation of its elastic constants at 0 K, a strain lowered the structure's energy, so it came out mechanically unstable. These values are for it undistorted.", "This is the lowest state found from six collinear starts. The list's distances and energies, per Ni, are from rougher runs with fewer k-points, on the structure relaxed from parallel spins. With the two compared states relaxed and with the full k-points, the best other state lies 24 meV per Ni higher. The list leaves out further states, from +81 up.", "The electrons with a U may settle in several states, and this is the lowest that a search found in this cell.", "It is a half-metal, with its gap in the minority spin.", "The crystal comes out as a metal with its U, which suits insulators: a U favours moments, and an order of charges or orbitals that would open a gap can be missed."]}}